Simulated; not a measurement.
{"formula": "Al4CO4", "space_group": "Cmc2_1", "property": "electronic permittivity and Born charges", "method": {"name": "HSE06 perturbation theory, with the ions held, on the structure from r²SCAN", "program": "dft", "known_error": "In our tests of HSE06 on 19 crystals without moments, the electronic permittivity was typically 2% from the measured one, and at worst 35% too low."}, "notes": ["The indices and the reflectance, at normal incidence, hold well below the gap and above the vibrations, and the polarisability is by Clausius and Mossotti's relation. A single permittivity is a mean over directions, and the single index and the reflectance follow from the mean electronic permittivity. The principal indices are listed lowest first, and the birefringence is their spread.", "Tensors have x along a and y in the plane of a and b, and a Born tensor is that of the atom at its site's listed position, with a row for each direction of the field. An element's sites are numbered in the structure's order.", "The structure's stability wasn't tested in HSE06.", "The remaining notes are on the crystal's structure and ground state.", "The gap in r²SCAN is typically 20 to 30% too narrow, by our tests."], "structure": {"cell": {"a": 5.737, "b": 8.538, "c": 9.095}, "sites": [["Al", "4a", 0, 0.0619, 0], ["Al", "4a", 0, 0.3986, 0.0804], ["Al", "8b", 0.2288, 0.3359, 0.7904], ["C", "4a", 0, 0.1952, 0.1747], ["O", "4a", 0, 0.1952, 0.8448], ["O", "4a", 0, 0.4419, 0.7008], ["O", "8b", 0.2449, 0.0652, 0.4661]], "relaxed_in": "r²SCAN", "starting_structure": "a measured one from the Crystallography Open Database"}, "values": {"electronic_permittivity": 3.07, "refractive_index": 1.75, "principal_refractive_indices": [1.736, 1.76, 1.764], "birefringence": 0.029, "reflectance_below_the_gap": 0.075, "electronic_polarisability_Å3_per_formula_unit": 10.9, "electronic_permittivity_tensor": [[3.1, 0, 0], [0, 3.01, 0], [0, 0, 3.11]], "born_charges_e": [{"site": "Al1", "mean": 2.6, "tensor": [[2.33, 0, 0], [0, 2.74, 0.28], [0, 0.42, 2.73]]}, {"site": "Al2", "mean": 2.61, "tensor": [[2.31, 0, 0], [0, 2.86, -0.17], [0, -0.06, 2.65]]}, {"site": "Al3", "mean": 2.44, "tensor": [[2.86, -0.05, -0.37], [-0.07, 2.0, 0.06], [-0.41, 0.04, 2.45]]}, {"site": "C", "mean": -2.05, "tensor": [[-2.01, 0, 0], [0, -1.98, 0.18], [0, 0.04, -2.17]]}, {"site": "O1", "mean": -2.05, "tensor": [[-1.98, 0, 0], [0, -2.1, 0.47], [0, 0.35, -2.08]]}, {"site": "O2", "mean": -1.97, "tensor": [[-2.21, 0, 0], [0, -2.02, 0.53], [0, 0.66, -1.67]]}, {"site": "O3", "mean": -2.0, "tensor": [[-2.08, -0.57, -0.2], [-0.52, -1.75, 0.3], [-0.29, 0.35, -2.17]]}]}, "measured": ["Measured on Al4O4C (orthorhombic): refractive index 1.985 (at 589 nm, least principal value).", "Measured on Al4O4C (orthorhombic): refractive index 2.01 (at 589 nm, greatest principal value)."], "ground_state": {"method": "r²SCAN", "program": "dft", "energy_above_hull_meV_per_atom": 0, "magnetic_order": "none"}, "notes_on_the_results": {"notes": ["The field's k-mesh was a little too coarse. So the response is corrected by two thirds of the change that r²SCAN shows from that mesh to a converged one, since HSE06's electronic permittivity changed by about that share in our tests. Uncorrected, its mean is 3.06."]}, "run_times": {"this_property": ["HSE06 single point (18 atoms, 16 k-points): 23 s on 16 vCPUs (AMD EPYC).", "HSE06 DFPT permittivity and Born charges with their ground state (18 atoms, 16 k-points): 4.7 min on 16 vCPUs (AMD EPYC).", "r²SCAN DFPT permittivity and Born charges with their ground state (18 atoms, 16 k-points): 70 s on 4 vCPUs (AMD EPYC).", "r²SCAN DFPT permittivity and Born charges with their ground state (18 atoms, 48 k-points, 192-point k-mesh for the field's response in a reduced basis): 41 s on 16 vCPUs (AMD EPYC).", "Together these used 96 vCPU-minutes."]}}